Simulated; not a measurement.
{"formula": "Li2MgSi", "space_group": "P-43m", "property": "point defect", "of": {"defect": "interstitial Mg"}, "method": {"name": "r²SCAN supercell at one k-point, searched from several starting structures in PBEsol, corrected for its size, and set against HSE06's band edges", "program": "VASP 6.6.1, with our DFT code for the band edges and the permittivity, and pydefect 0.10.1 for the correction"}, "notes": ["Charges from +2 to 0 were calculated, in a supercell of 64 atoms whose images lie 11.0 Å apart. There, at one mean-value k-point, away from Γ, VASP relaxed 17 defect structures with PBEsol, and then, with r²SCAN, the best at each charge that the defect held. A relaxation stops, often at its first step in the second functional, once it is predicted to gain under 4 meV more in the first or 8 meV in the second, and that gain is counted. One that runs out of steps may have up to 50 meV left. The size correction (after Kumagai and Oba) uses a static permittivity of 25, from our DFT code's perturbation theory with r²SCAN. That functional gives this crystal a direct gap of only 0.46 eV, so the permittivity is a rough one, from a coarse k-mesh that avoids the points of high symmetry.", "Aligned by the mean electrostatic potential, HSE06's valence-band top lies 0.18 eV below r²SCAN's, and its conduction-band bottom 0.04 eV below r²SCAN's, whose gap is 0.36 eV with the supercell's settings. Unless it is said below, a deep level stays put while those edges move, so its depth changes by that edge's shift.", "The remaining notes are on the crystal's structure and ground state.", "A real form can lie above another if it is made at high pressure or temperature. DFT can also misrank two forms, as r²SCAN puts rutile above anatase, and hcp Co above bcc."], "caution": "Some of these results are doubtful; see the notes after them.", "values": {"host_band_gap_eV": 0.49, "stable_charges": [2, 1, 0], "further_charges_may_be_stable": true, "transition_levels": [{"charges": "+2/+1", "above_valence_band_eV": 0.42, "below_conduction_band_eV": 0.07, "kind": "shallow donor"}, {"charges": "+1/0", "above_valence_band_eV": 0.48, "below_conduction_band_eV": 0.02, "kind": "shallow donor"}], "formation_energy_with_fermi_level_at_valence_band_top_eV": {"+2": 2.03, "+1": 2.46, "0": 2.94}, "formation_energy_with_fermi_level_in_mid_gap_eV": 2.53, "growth_for_these_energies": {"favours_the_defect": "most", "chemical_potentials_from_elements_at_0_K_eV": {"Mg": 0.0}, "in_equilibrium_with": ["elemental Mg"]}, "opposite_growth": {"chemical_potentials_from_elements_at_0_K_eV": {"Mg": -0.28}, "in_equilibrium_with": ["solid Li₇Si₃ from the Materials Project", "solid Li₁₂Si₇ from the Materials Project"], "adds_to_formation_energy_eV": 0.28}}, "structure": {"cell": {"a": 6.348}, "sites": [["Li", "1a", 0, 0, 0], ["Li", "3d", 0.5, 0, 0], ["Li", "4e", 0.227, 0.227, 0.227], ["Mg", "1b", 0.5, 0.5, 0.5], ["Mg", "3c", 0, 0.5, 0.5], ["Si", "4e", 0.7526, 0.7526, 0.7526]], "relaxed_in": "r²SCAN", "starting_structure": "a calculated one from the Materials Project"}, "ground_state": {"method": "r²SCAN", "program": "our DFT code", "energy_above_hull_meV_per_atom": 7, "magnetic_order": "none"}, "notes_on_the_results": {"notes": ["The level (+2/+1) is shallow: no deeper state of its electron was found by a search that began in PBEsol, and a hydrogen-like model with a calculated band mass of 0.82 free-electron masses binds it by roughly 0.071 eV. The level (+1/0) is shallow: no deeper state of its electron was found by a search that began in PBEsol, and a hydrogen-like model with a calculated band mass of 0.82 free-electron masses binds it by roughly 0.018 eV.", "At a charge of +2, it has 11 Li at 2.71 to 3.26 Å and 4 Si at 2.74 to 2.76 Å, and one Li atom has moved 2.8 Å away from it.", "At a charge of 0 it or the atoms near it can rearrange, but the best such structure that was found misses being stable by 0.48 eV where it comes nearest: it has 5 Li at 2.35 to 2.82 Å and 3 Si at 2.54 to 2.81 Å, and 2 Li atoms have moved 1.1 to 1.4 Å away from it.", "No run was made at a negative charge, since the search stops where PBEsol shows no level of the defect's own for more electrons, so such a state isn't ruled out. At charges of +2 and 0, nine of the structures began with this Mg exchanged with a nearby Li. The promising ones were relaxed with r²SCAN too, and were to count only where they lay over 0.05 eV below the best other structure. None of those structures led to a form of this defect that holds its charge and is clearly lower than the states that are given. At +2 two structures with this Mg on Li's site are about equally low, so which of them the defect takes is uncertain. Once this Mg has the site of one Li, and that atom lies about 3.2 Å away or more, the two are taken as separate defects, and aren't counted here. Those may together cost less.", "Only its likeliest places were calculated, so a lower one may have been missed. At a charge of +2 it has pushed one Li so far that it may have taken that atom's site, and left that atom as the interstitial. The two may then cost less apart. Only the nearest neighbours are listed, so longer bonds may be left out.", "The remaining notes are on the crystal's structure and ground state.", "The crystal lies 7 meV per atom above another structure of this formula, one from our own calculations in space group P6_3mc.", "In r²SCAN, a gap as narrow as this crystal's is often half the real one, or less."], "on_the_method": {"known_error": "This sort of defect wasn't checked systematically, but donors' levels deeper than 0.1 eV were 0.4 eV from measured ones on average, and anion vacancies' 0.6 eV; formation energies were 0.5 eV off for Schottky and Frenkel pairs, nearly all in halides, and a like calculation of neutral oxygen vacancies was 0.8 eV off."}}, "run_times": {"this_property": ["Our DFT code, r²SCAN single point (16 atoms, 54 k-points): 8 s on 4 vCPUs (AMD EPYC).", "Our DFT code, HSE06 single point with band energies (16 atoms, 54 k-points, bands at 2 k-points): 37 s on 16 vCPUs (AMD EPYC).", "Our DFT code, r²SCAN single point with band energies (16 atoms, 5×5×5 k-mesh, bands at 4 k-points): 8 s on 4 vCPUs (AMD EPYC).", "Our DFT code, r²SCAN DFPT permittivity and Born charges with their ground state (16 atoms, 32 k-points): 2.0 min on 4 vCPUs (AMD EPYC).", "Our DFT code, r²SCAN DFPT Γ-point phonons with their ground state (16 atoms, 32 k-points): 2.8 min on 16 vCPUs (AMD EPYC).", "pydefect, finite-size charge corrections, 13 runs: 2 to 4 s each on 4 vCPUs, summing to 32 s.", "Its runs, timed or not, include those on the perfect crystal, and any on an element, but not those behind its hull of competing phases."]}}